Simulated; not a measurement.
{"series": "on α-cristobalite SiO₂(101) with 4.9 single silanols per nm²: first ZrCp(NMe₂)₃ binds at O–H and loses NMe₂ as HNMe₂; and in this step H₂O replaces the grafted group's NMe₂ with OH, releasing HNMe₂, with or without a helper, whose own adsorption counts in energies from the gas", "what_changes": "the helping molecule", "about": "These values are gathered from the members' own records, and the series may have further members that aren't given here. A pair of members is compared in the methods that have both. The methods disagree on it if two put it in opposite orders, each by more than any stated margin, and it's otherwise too close to tell if one is within that margin. Signs are counted likewise. A percentage is null where the mean size is within the margin. Agreement between methods doesn't show that they're right.", "quantities": [{"quantity": "the barrier from the lowest earlier minimum on the surface to the saddle, in eV", "methods_and_checks": [{"for": ["none"], "about": "Plane-wave PAW DFT on slabs in the DFT code, with no zero-point terms. A learned potential proposed the structures, r²SCAN+rVV10 converged them, and any other method is a single point on those. This sort of step missed our check against measurements. Against 4 measured apparent activation energies, of silanes with silica's OH and of water with Al–CH₃, with zero-point terms added, r²SCAN+rVV10 was off by 0.27 eV on average (31% of their mean size), and too low in 2. On the same structures the error was 0.26 eV (30%) in HSE06-D3(BJ), 0.28 eV (33%) in rev-vdW-DF2, 0.48 eV (56%) in RPBE. Of 5 differences over 0.3 eV between those cases, r²SCAN+rVV10 had the right sign in 3, and was off by 0.45 eV (55%) on average. One reference was measured in supercritical CO₂, and one is our slope through two measured rates. No barrier of a metal precursor, or on a nitride, was checked. As a rough test of energies, one molecule's ligand exchanges in r²SCAN+rVV10 released this share of a whole cycle's measured heat, which includes the film's condensation: 72% for Al₂O₃. RPBE has no dispersion term, so can put a state that dispersion binds, as it does a large adsorbed molecule, far too high. The methods' agreement is therefore also counted without it."}, {"for": ["one H₂O from the gas, which passes the proton on"], "about": "Plane-wave PAW DFT on slabs in the DFT code, with no zero-point terms. A learned potential proposed the structures, r²SCAN+rVV10 converged them, and any other method is a single point on those. This sort of step missed our check against measurements. Against 4 measured apparent activation energies, of silanes with silica's OH and of water with Al–CH₃, with zero-point terms added, r²SCAN+rVV10 was off by 0.27 eV on average (31% of their mean size), and too low in 2. On the same structures the error was 0.26 eV (30%) in HSE06-D3(BJ), 0.28 eV (33%) in rev-vdW-DF2, 0.48 eV (56%) in RPBE. Of 5 differences over 0.3 eV between those cases, r²SCAN+rVV10 had the right sign in 3, and was off by 0.45 eV (55%) on average. One reference was measured in supercritical CO₂, and one is our slope through two measured rates. No barrier of a metal precursor, or on a nitride, was checked. As a rough test of energies, one molecule's ligand exchanges in r²SCAN+rVV10 released this share of a whole cycle's measured heat, which includes the film's condensation: 72% for Al₂O₃. RPBE has no dispersion term, so can put a state that dispersion binds, as it does a large adsorbed molecule, far too high. The methods' agreement is therefore also counted without it. A value “on a cluster” is a hybrid's on the slab, corrected to the named method on a cluster that is cut from it, and so isn't independent of that hybrid's."}], "members": [{"member": "none", "note": "Its own record lists a doubt.", "r²SCAN+rVV10": 0.22, "HSE06-D3(BJ)": 0.36, "rev-vdW-DF2": 0.32, "RPBE": 0.65, "ωB97M-V": 0.25}, {"member": "one H₂O from the gas, which passes the proton on", "note": "Its own record lists a doubt.", "r²SCAN+rVV10": 0.7, "CCSD(T) on a cluster": 0.72, "HSE06-D3(BJ)": 0.85, "rev-vdW-DF2": 0.73, "RPBE": 1.04, "ωB97M-V": 0.67}], "agreement": {"margin": 0.03, "all methods but RPBE and CCSD(T) on a cluster": {"on_each_member's_sign": {"agree": 2, "disagree": 0}, "on_each_pair's_order": {"agree": 1, "disagree": 0}}, "all methods": {"on_each_member's_sign": {"agree": 2, "disagree": 0}, "on_each_pair's_order": {"agree": 1, "disagree": 0}}, "HSE06-D3(BJ) against r²SCAN+rVV10": {"on_each_member's_sign": {"agree": 2, "disagree": 0}, "on_each_pair's_order": {"agree": 1, "disagree": 0}, "mean_difference": 0.145, "mean_absolute_difference_as_percent_of_the_mean_size": 31.5, "mean_absolute_difference_in_changes_between_members_as_percent_of_their_mean_size": 2.1}, "rev-vdW-DF2 against r²SCAN+rVV10": {"on_each_member's_sign": {"agree": 2, "disagree": 0}, "on_each_pair's_order": {"agree": 1, "disagree": 0}, "mean_difference": 0.065, "mean_absolute_difference_as_percent_of_the_mean_size": 14.1, "mean_absolute_difference_in_changes_between_members_as_percent_of_their_mean_size": 14.6}, "ωB97M-V against r²SCAN+rVV10": {"on_each_member's_sign": {"agree": 2, "disagree": 0}, "on_each_pair's_order": {"agree": 1, "disagree": 0}, "mean_difference": 0.0, "mean_absolute_difference_as_percent_of_the_mean_size": 6.5, "mean_absolute_difference_in_changes_between_members_as_percent_of_their_mean_size": 12.5}, "RPBE against r²SCAN+rVV10": {"on_each_member's_sign": {"agree": 2, "disagree": 0}, "on_each_pair's_order": {"agree": 1, "disagree": 0}, "mean_difference": 0.385, "mean_absolute_difference_as_percent_of_the_mean_size": 83.7, "mean_absolute_difference_in_changes_between_members_as_percent_of_their_mean_size": 18.7}}}, {"quantity": "the largest rise on the whole way from the reactants to the products, any desorption included, in eV", "methods_and_checks": [{"for": ["none"], "about": "Plane-wave PAW DFT on slabs in the DFT code, with no zero-point terms. A learned potential proposed the structures, r²SCAN+rVV10 converged them, and any other method is a single point on those. This sort of step missed our check against measurements. Against 4 measured apparent activation energies, of silanes with silica's OH and of water with Al–CH₃, with zero-point terms added, r²SCAN+rVV10 was off by 0.27 eV on average (31% of their mean size), and too low in 2. On the same structures the error was 0.26 eV (30%) in HSE06-D3(BJ), 0.28 eV (33%) in rev-vdW-DF2, 0.48 eV (56%) in RPBE. Of 5 differences over 0.3 eV between those cases, r²SCAN+rVV10 had the right sign in 3, and was off by 0.45 eV (55%) on average. One reference was measured in supercritical CO₂, and one is our slope through two measured rates. No barrier of a metal precursor, or on a nitride, was checked. As a rough test of energies, one molecule's ligand exchanges in r²SCAN+rVV10 released this share of a whole cycle's measured heat, which includes the film's condensation: 72% for Al₂O₃. RPBE has no dispersion term, so can put a state that dispersion binds, as it does a large adsorbed molecule, far too high. The methods' agreement is therefore also counted without it."}, {"for": ["one H₂O from the gas, which passes the proton on"], "about": "Plane-wave PAW DFT on slabs in the DFT code, with no zero-point terms. A learned potential proposed the structures, r²SCAN+rVV10 converged them, and any other method is a single point on those. This sort of step missed our check against measurements. Against 4 measured apparent activation energies, of silanes with silica's OH and of water with Al–CH₃, with zero-point terms added, r²SCAN+rVV10 was off by 0.27 eV on average (31% of their mean size), and too low in 2. On the same structures the error was 0.26 eV (30%) in HSE06-D3(BJ), 0.28 eV (33%) in rev-vdW-DF2, 0.48 eV (56%) in RPBE. Of 5 differences over 0.3 eV between those cases, r²SCAN+rVV10 had the right sign in 3, and was off by 0.45 eV (55%) on average. One reference was measured in supercritical CO₂, and one is our slope through two measured rates. No barrier of a metal precursor, or on a nitride, was checked. As a rough test of energies, one molecule's ligand exchanges in r²SCAN+rVV10 released this share of a whole cycle's measured heat, which includes the film's condensation: 72% for Al₂O₃. RPBE has no dispersion term, so can put a state that dispersion binds, as it does a large adsorbed molecule, far too high. The methods' agreement is therefore also counted without it. A value “on a cluster” is a hybrid's on the slab, corrected to the named method on a cluster that is cut from it, and so isn't independent of that hybrid's."}], "members": [{"member": "none", "note": "Its own record lists a doubt.", "r²SCAN+rVV10": 0.41, "HSE06-D3(BJ)": 0.36, "rev-vdW-DF2": 0.32, "RPBE": 0.65, "ωB97M-V": 0.4}, {"member": "one H₂O from the gas, which passes the proton on", "note": "Its own record lists a doubt.", "r²SCAN+rVV10": 1.08, "CCSD(T) on a cluster": 1.09, "HSE06-D3(BJ)": 0.88, "rev-vdW-DF2": 0.85, "RPBE": 1.04, "ωB97M-V": 1.04}], "agreement": {"margin": 0.03, "all methods but RPBE and CCSD(T) on a cluster": {"on_each_member's_sign": {"agree": 2, "disagree": 0}, "on_each_pair's_order": {"agree": 1, "disagree": 0}}, "all methods": {"on_each_member's_sign": {"agree": 2, "disagree": 0}, "on_each_pair's_order": {"agree": 1, "disagree": 0}}, "HSE06-D3(BJ) against r²SCAN+rVV10": {"on_each_member's_sign": {"agree": 2, "disagree": 0}, "on_each_pair's_order": {"agree": 1, "disagree": 0}, "mean_difference": -0.125, "mean_absolute_difference_as_percent_of_the_mean_size": 16.8, "mean_absolute_difference_in_changes_between_members_as_percent_of_their_mean_size": 22.4}, "rev-vdW-DF2 against r²SCAN+rVV10": {"on_each_member's_sign": {"agree": 2, "disagree": 0}, "on_each_pair's_order": {"agree": 1, "disagree": 0}, "mean_difference": -0.16, "mean_absolute_difference_as_percent_of_the_mean_size": 21.5, "mean_absolute_difference_in_changes_between_members_as_percent_of_their_mean_size": 20.9}, "ωB97M-V against r²SCAN+rVV10": {"on_each_member's_sign": {"agree": 2, "disagree": 0}, "on_each_pair's_order": {"agree": 1, "disagree": 0}, "mean_difference": -0.025, "mean_absolute_difference_as_percent_of_the_mean_size": 3.4, "mean_absolute_difference_in_changes_between_members_as_percent_of_their_mean_size": 4.5}, "RPBE against r²SCAN+rVV10": {"on_each_member's_sign": {"agree": 2, "disagree": 0}, "on_each_pair's_order": {"agree": 1, "disagree": 0}, "mean_difference": 0.1, "mean_absolute_difference_as_percent_of_the_mean_size": 18.8, "mean_absolute_difference_in_changes_between_members_as_percent_of_their_mean_size": 41.8}}}, {"quantity": "the saddle's energy from the gas, in eV", "methods_and_checks": [{"for": ["none"], "about": "Plane-wave PAW DFT on slabs in the DFT code, with no zero-point terms. A learned potential proposed the structures, r²SCAN+rVV10 converged them, and any other method is a single point on those. This sort of step missed our check against measurements. Against 4 measured apparent activation energies, of silanes with silica's OH and of water with Al–CH₃, with zero-point terms added, r²SCAN+rVV10 was off by 0.27 eV on average (31% of their mean size), and too low in 2. On the same structures the error was 0.26 eV (30%) in HSE06-D3(BJ), 0.28 eV (33%) in rev-vdW-DF2, 0.48 eV (56%) in RPBE. Of 5 differences over 0.3 eV between those cases, r²SCAN+rVV10 had the right sign in 3, and was off by 0.45 eV (55%) on average. One reference was measured in supercritical CO₂, and one is our slope through two measured rates. No barrier of a metal precursor, or on a nitride, was checked. As a rough test of energies, one molecule's ligand exchanges in r²SCAN+rVV10 released this share of a whole cycle's measured heat, which includes the film's condensation: 72% for Al₂O₃. RPBE has no dispersion term, so can put a state that dispersion binds, as it does a large adsorbed molecule, far too high. The methods' agreement is therefore also counted without it."}, {"for": ["one H₂O from the gas, which passes the proton on"], "about": "Plane-wave PAW DFT on slabs in the DFT code, with no zero-point terms. A learned potential proposed the structures, r²SCAN+rVV10 converged them, and any other method is a single point on those. This sort of step missed our check against measurements. Against 4 measured apparent activation energies, of silanes with silica's OH and of water with Al–CH₃, with zero-point terms added, r²SCAN+rVV10 was off by 0.27 eV on average (31% of their mean size), and too low in 2. On the same structures the error was 0.26 eV (30%) in HSE06-D3(BJ), 0.28 eV (33%) in rev-vdW-DF2, 0.48 eV (56%) in RPBE. Of 5 differences over 0.3 eV between those cases, r²SCAN+rVV10 had the right sign in 3, and was off by 0.45 eV (55%) on average. One reference was measured in supercritical CO₂, and one is our slope through two measured rates. No barrier of a metal precursor, or on a nitride, was checked. As a rough test of energies, one molecule's ligand exchanges in r²SCAN+rVV10 released this share of a whole cycle's measured heat, which includes the film's condensation: 72% for Al₂O₃. RPBE has no dispersion term, so can put a state that dispersion binds, as it does a large adsorbed molecule, far too high. The methods' agreement is therefore also counted without it. A value “on a cluster” is a hybrid's on the slab, corrected to the named method on a cluster that is cut from it, and so isn't independent of that hybrid's."}], "members": [{"member": "none", "note": "Its own record lists a doubt.", "r²SCAN+rVV10": -0.5, "HSE06-D3(BJ)": -0.34, "rev-vdW-DF2": -0.33, "RPBE": 0.37, "ωB97M-V": -0.41}, {"member": "one H₂O from the gas, which passes the proton on", "note": "Its own record lists a doubt.", "r²SCAN+rVV10": -0.73, "CCSD(T) on a cluster": -0.49, "HSE06-D3(BJ)": -0.48, "rev-vdW-DF2": -0.54, "RPBE": 0.56, "ωB97M-V": -0.54}], "agreement": {"margin": 0.03, "all methods but RPBE and CCSD(T) on a cluster": {"on_each_member's_sign": {"agree": 2, "disagree": 0}, "on_each_pair's_order": {"agree": 1, "disagree": 0}}, "all methods": {"on_each_member's_sign": {"agree": 0, "disagree": 2}, "on_each_pair's_order": {"agree": 0, "disagree": 1}}, "HSE06-D3(BJ) against r²SCAN+rVV10": {"on_each_member's_sign": {"agree": 2, "disagree": 0}, "on_each_pair's_order": {"agree": 1, "disagree": 0}, "mean_difference": 0.205, "mean_absolute_difference_as_percent_of_the_mean_size": 33.3, "mean_absolute_difference_in_changes_between_members_as_percent_of_their_mean_size": 39.1}, "rev-vdW-DF2 against r²SCAN+rVV10": {"on_each_member's_sign": {"agree": 2, "disagree": 0}, "on_each_pair's_order": {"agree": 1, "disagree": 0}, "mean_difference": 0.18, "mean_absolute_difference_as_percent_of_the_mean_size": 29.3, "mean_absolute_difference_in_changes_between_members_as_percent_of_their_mean_size": 8.7}, "ωB97M-V against r²SCAN+rVV10": {"on_each_member's_sign": {"agree": 2, "disagree": 0}, "on_each_pair's_order": {"agree": 1, "disagree": 0}, "mean_difference": 0.14, "mean_absolute_difference_as_percent_of_the_mean_size": 22.8, "mean_absolute_difference_in_changes_between_members_as_percent_of_their_mean_size": 43.5}, "RPBE against r²SCAN+rVV10": {"on_each_member's_sign": {"agree": 0, "disagree": 2}, "on_each_pair's_order": {"agree": 0, "disagree": 1}, "mean_difference": 1.08, "mean_absolute_difference_as_percent_of_the_mean_size": 175.6, "mean_absolute_difference_in_changes_between_members_as_percent_of_their_mean_size": 182.6}}}, {"quantity": "the adsorption energy, in eV", "methods_and_checks": [{"for": ["none"], "about": "Plane-wave PAW DFT on slabs in the DFT code, with no zero-point terms. A learned potential proposed the structures, r²SCAN+rVV10 converged them, and any other method is a single point on those. This sort of step missed our check against measurements. Against 4 measured apparent activation energies, of silanes with silica's OH and of water with Al–CH₃, with zero-point terms added, r²SCAN+rVV10 was off by 0.27 eV on average (31% of their mean size), and too low in 2. On the same structures the error was 0.26 eV (30%) in HSE06-D3(BJ), 0.28 eV (33%) in rev-vdW-DF2, 0.48 eV (56%) in RPBE. Of 5 differences over 0.3 eV between those cases, r²SCAN+rVV10 had the right sign in 3, and was off by 0.45 eV (55%) on average. One reference was measured in supercritical CO₂, and one is our slope through two measured rates. No barrier of a metal precursor, or on a nitride, was checked. As a rough test of energies, one molecule's ligand exchanges in r²SCAN+rVV10 released this share of a whole cycle's measured heat, which includes the film's condensation: 72% for Al₂O₃. RPBE has no dispersion term, so can put a state that dispersion binds, as it does a large adsorbed molecule, far too high. The methods' agreement is therefore also counted without it."}, {"for": ["one H₂O from the gas, which passes the proton on"], "about": "Plane-wave PAW DFT on slabs in the DFT code, with no zero-point terms. A learned potential proposed the structures, r²SCAN+rVV10 converged them, and any other method is a single point on those. This sort of step missed our check against measurements. Against 4 measured apparent activation energies, of silanes with silica's OH and of water with Al–CH₃, with zero-point terms added, r²SCAN+rVV10 was off by 0.27 eV on average (31% of their mean size), and too low in 2. On the same structures the error was 0.26 eV (30%) in HSE06-D3(BJ), 0.28 eV (33%) in rev-vdW-DF2, 0.48 eV (56%) in RPBE. Of 5 differences over 0.3 eV between those cases, r²SCAN+rVV10 had the right sign in 3, and was off by 0.45 eV (55%) on average. One reference was measured in supercritical CO₂, and one is our slope through two measured rates. No barrier of a metal precursor, or on a nitride, was checked. As a rough test of energies, one molecule's ligand exchanges in r²SCAN+rVV10 released this share of a whole cycle's measured heat, which includes the film's condensation: 72% for Al₂O₃. RPBE has no dispersion term, so can put a state that dispersion binds, as it does a large adsorbed molecule, far too high. The methods' agreement is therefore also counted without it. A value “on a cluster” is a hybrid's on the slab, corrected to the named method on a cluster that is cut from it, and so isn't independent of that hybrid's."}], "members": [{"member": "none", "note": "Its own record lists a doubt.", "r²SCAN+rVV10": -0.72, "HSE06-D3(BJ)": -0.69, "rev-vdW-DF2": -0.66, "RPBE": -0.28, "ωB97M-V": -0.65}, {"member": "one H₂O from the gas, which passes the proton on", "note": "Its own record lists a doubt.", "r²SCAN+rVV10": -1.43, "CCSD(T) on a cluster": -1.22, "HSE06-D3(BJ)": -1.34, "rev-vdW-DF2": -1.27, "RPBE": -0.48, "ωB97M-V": -1.22}], "agreement": {"margin": 0.03, "all methods but RPBE and CCSD(T) on a cluster": {"on_each_member's_sign": {"agree": 2, "disagree": 0}, "on_each_pair's_order": {"agree": 1, "disagree": 0}}, "all methods": {"on_each_member's_sign": {"agree": 2, "disagree": 0}, "on_each_pair's_order": {"agree": 1, "disagree": 0}}, "HSE06-D3(BJ) against r²SCAN+rVV10": {"on_each_member's_sign": {"agree": 2, "disagree": 0}, "on_each_pair's_order": {"agree": 1, "disagree": 0}, "mean_difference": 0.06, "mean_absolute_difference_as_percent_of_the_mean_size": 5.6, "mean_absolute_difference_in_changes_between_members_as_percent_of_their_mean_size": 8.5}, "rev-vdW-DF2 against r²SCAN+rVV10": {"on_each_member's_sign": {"agree": 2, "disagree": 0}, "on_each_pair's_order": {"agree": 1, "disagree": 0}, "mean_difference": 0.11, "mean_absolute_difference_as_percent_of_the_mean_size": 10.2, "mean_absolute_difference_in_changes_between_members_as_percent_of_their_mean_size": 14.1}, "ωB97M-V against r²SCAN+rVV10": {"on_each_member's_sign": {"agree": 2, "disagree": 0}, "on_each_pair's_order": {"agree": 1, "disagree": 0}, "mean_difference": 0.14, "mean_absolute_difference_as_percent_of_the_mean_size": 13.0, "mean_absolute_difference_in_changes_between_members_as_percent_of_their_mean_size": 19.7}, "RPBE against r²SCAN+rVV10": {"on_each_member's_sign": {"agree": 2, "disagree": 0}, "on_each_pair's_order": {"agree": 1, "disagree": 0}, "mean_difference": 0.695, "mean_absolute_difference_as_percent_of_the_mean_size": 64.7, "mean_absolute_difference_in_changes_between_members_as_percent_of_their_mean_size": 71.8}}}, {"quantity": "the reaction energy, in eV", "methods_and_checks": [{"for": ["none"], "about": "Plane-wave PAW DFT on slabs in the DFT code, with no zero-point terms. A learned potential proposed the structures, r²SCAN+rVV10 converged them, and any other method is a single point on those. This sort of step missed our check against measurements. Against 4 measured apparent activation energies, of silanes with silica's OH and of water with Al–CH₃, with zero-point terms added, r²SCAN+rVV10 was off by 0.27 eV on average (31% of their mean size), and too low in 2. On the same structures the error was 0.26 eV (30%) in HSE06-D3(BJ), 0.28 eV (33%) in rev-vdW-DF2, 0.48 eV (56%) in RPBE. Of 5 differences over 0.3 eV between those cases, r²SCAN+rVV10 had the right sign in 3, and was off by 0.45 eV (55%) on average. One reference was measured in supercritical CO₂, and one is our slope through two measured rates. No barrier of a metal precursor, or on a nitride, was checked. As a rough test of energies, one molecule's ligand exchanges in r²SCAN+rVV10 released this share of a whole cycle's measured heat, which includes the film's condensation: 72% for Al₂O₃. RPBE has no dispersion term, so can put a state that dispersion binds, as it does a large adsorbed molecule, far too high. The methods' agreement is therefore also counted without it."}, {"for": ["one H₂O from the gas, which passes the proton on"], "about": "Plane-wave PAW DFT on slabs in the DFT code, with no zero-point terms. A learned potential proposed the structures, r²SCAN+rVV10 converged them, and any other method is a single point on those. This sort of step missed our check against measurements. Against 4 measured apparent activation energies, of silanes with silica's OH and of water with Al–CH₃, with zero-point terms added, r²SCAN+rVV10 was off by 0.27 eV on average (31% of their mean size), and too low in 2. On the same structures the error was 0.26 eV (30%) in HSE06-D3(BJ), 0.28 eV (33%) in rev-vdW-DF2, 0.48 eV (56%) in RPBE. Of 5 differences over 0.3 eV between those cases, r²SCAN+rVV10 had the right sign in 3, and was off by 0.45 eV (55%) on average. One reference was measured in supercritical CO₂, and one is our slope through two measured rates. No barrier of a metal precursor, or on a nitride, was checked. As a rough test of energies, one molecule's ligand exchanges in r²SCAN+rVV10 released this share of a whole cycle's measured heat, which includes the film's condensation: 72% for Al₂O₃. RPBE has no dispersion term, so can put a state that dispersion binds, as it does a large adsorbed molecule, far too high. The methods' agreement is therefore also counted without it. A value “on a cluster” is a hybrid's on the slab, corrected to the named method on a cluster that is cut from it, and so isn't independent of that hybrid's."}], "members": [{"member": "none", "note": "Its own record lists a doubt.", "r²SCAN+rVV10": -0.61, "HSE06-D3(BJ)": -0.62, "rev-vdW-DF2": -0.58, "RPBE": -0.93, "ωB97M-V": -0.65}, {"member": "one H₂O from the gas, which passes the proton on", "note": "Its own record lists a doubt. In RPBE another of its products lies lower.", "r²SCAN+rVV10": -0.55, "HSE06-D3(BJ)": -0.54, "rev-vdW-DF2": -0.51, "RPBE": -0.9, "ωB97M-V": -0.57}], "agreement": {"margin": 0.03, "all methods but RPBE": {"on_each_member's_sign": {"agree": 2, "disagree": 0}, "on_each_pair's_order": {"agree": 1, "disagree": 0}}, "all methods": {"on_each_member's_sign": {"agree": 2, "disagree": 0}, "on_each_pair's_order": {"agree": 0, "disagree": 0, "too_close_to_tell": 1}}, "HSE06-D3(BJ) against r²SCAN+rVV10": {"on_each_member's_sign": {"agree": 2, "disagree": 0}, "on_each_pair's_order": {"agree": 1, "disagree": 0}, "mean_difference": 0.0, "mean_absolute_difference_as_percent_of_the_mean_size": 1.7, "mean_absolute_difference_in_changes_between_members_as_percent_of_their_mean_size": 33.3}, "rev-vdW-DF2 against r²SCAN+rVV10": {"on_each_member's_sign": {"agree": 2, "disagree": 0}, "on_each_pair's_order": {"agree": 1, "disagree": 0}, "mean_difference": 0.035, "mean_absolute_difference_as_percent_of_the_mean_size": 6.0, "mean_absolute_difference_in_changes_between_members_as_percent_of_their_mean_size": 16.7}, "ωB97M-V against r²SCAN+rVV10": {"on_each_member's_sign": {"agree": 2, "disagree": 0}, "on_each_pair's_order": {"agree": 1, "disagree": 0}, "mean_difference": -0.03, "mean_absolute_difference_as_percent_of_the_mean_size": 5.2, "mean_absolute_difference_in_changes_between_members_as_percent_of_their_mean_size": 33.3}, "RPBE against r²SCAN+rVV10": {"on_each_member's_sign": {"agree": 2, "disagree": 0}, "on_each_pair's_order": {"agree": 0, "disagree": 0, "too_close_to_tell": 1}, "mean_difference": -0.335, "mean_absolute_difference_as_percent_of_the_mean_size": 57.8, "mean_absolute_difference_in_changes_between_members_as_percent_of_their_mean_size": 50.0}}}]}